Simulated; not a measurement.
{"material": "amorphous SiO₂/largely crystalline HfO₂ with an oxide layer of 75% Ce and 25% Ta", "family": "dipole layers between amorphous silica and largely crystalline hafnia", "design": {"dopant": "Ce", "codopant": "Ta", "share": 25}, "added_cations_1e14_per_cm2": {"Ce": 5.44, "Ta": 1.81}, "method": "Learned potentials made this structure. NEP89 quenched the two films, and PET-MAD relaxed them, and then, with every mass set to 25 u, melted the middle of the stack at 5000 K, held it at 3200 K for 4.5 ps, cooled it to 1400 K in 9 ps and then to 100 K, and relaxed it. r²SCAN at 500 eV (PAW, Γ point, dipole correction) then relaxed it for up to 12 steps, towards 0.12 eV/Å. Atoms tagged 0 stayed where the potentials put them, and those tagged 2 moved as one body. The undoped stacks' and crystalline oxides' values were calculated beforehand in the DFT code, with the same PAW files. A threshold shift is the vacuum step of a blank, which is the same stack with a layer of HfO₂, less this stack's.", "check_against_measurements": "This method missed its check: for six elements, differences between mean shifts were 0.32 V off, where 0.25 was allowed and predicting no change gives 0.44. That supports a large change's direction, and not its size. The other quantities are unchecked. No measured shift was compared for Ce.", "limits": "There is no silicon channel, gate metal or fixed charge, and the layer was put at the interface by hand. The potentials have no explicit long-range electrostatics. PET-MAD's energies favour large dipoles more than r²SCAN's do, so it probably exaggerates differences between layers. The slab's free faces can set its gap. The melt's height is fixed by an assumed volume for each oxide, which the added thickness mostly repeats.", "note": "This is one small glass. Its step scatters from glass to glass by 0.6 to 1.2 V, depending on the layer, so only the mean of many is a prediction. A state's shares are as the DFT code divides it among the atoms, and another division would give other shares.", "zero_of_the_shifts": "The blank only adds HfO₂ to HfO₂, which should shift nothing, yet its vacuum step lies 0.26 ± 0.05 V from that of the stack with no layer, for an unknown cause. So the zero of these shifts is unsure by about that much, and those from the blank were mostly more negative than the measured ones.", "threshold_shift_of_all_cells_V": {"mean": -0.373, "standard_error": 0.055, "cells": 120, "mean_from_the_stack_with_no_layer": -0.098}, "r2SCAN": {"vacuum_step_hafnia_less_silica_eV": 0.26, "slab_gap_eV": 0.744, "highest_filled_state_shares": {"Si": 0.0, "O": 0.95, "Hf": 0.05, "Ce": 0.0, "Ta": 0.0}, "lowest_empty_state_shares": {"Si": 0.0, "O": 0.04, "Hf": 0.0, "Ce": 0.96, "Ta": 0.0}, "threshold_shift_V": -1.501, "largest_force_left_eV_per_angstrom": 0.075, "dopants": {"Ce": {"effective_coordination_number": 5.07, "oxygen_bond_angstrom": 2.228, "share_of_its_oxygens_on_Si": 0.3, "share_of_its_oxygens_on_Hf": 0.63}, "Ta": {"effective_coordination_number": 5.67, "oxygen_bond_angstrom": 1.98, "share_of_its_oxygens_on_Si": 0.08, "share_of_its_oxygens_on_Hf": 0.83}}, "Si_O_Si_bridges": 40, "oxygens_on_one_Si": 16, "O_O_bonds": 0}, "structure_from_the_learned_potentials": {"cell_angstrom": [10.5, 10.5, 30.0], "elements": "Si Si O O O O Si Si O Si Si Si O O Si O O O O O Si Si Si O Si Si O O Si Si O Si O O O O O Si Si O O O O O O O O O O O Si O Si O O O Si O O O Si O O O O O O O O Si Si O O O O O Hf Hf Hf O O O Hf O O O O O Hf O Hf O Hf O O O O Hf O O Hf O Hf Hf Hf O O Hf Hf O Hf O O O O O Hf O O O O O Hf Hf Hf O Hf O Hf O O O O O O Hf O O O O O Hf O Hf O O Ce Ce O O O O O O O O Ce Ta O O Ce O O Ce O Ta O Ce O", "tags": "1110111010001000001010101001111100010000111001100100101001011110011001011121111112121222212121211222122211121122221211122121211222111122222211211111111111111111111111111", "positions_angstrom": [[1.879, 1.631, 11.565], [8.107, 1.078, 9.444], [1.824, 5.666, 9.842], [2.651, 1.291, 7.44], [3.687, 9.79, 14.014], [9.173, 10.21, 13.05], [4.272, 10.44, 12.649], [8.625, 1.405, 6.331], [8.543, 6.489, 11.815], [2.862, 2.906, 7.371], [1.826, 6.92, 8.723], [10.411, 3.842, 6.281], [5.819, 0.325, 12.882], [6.499, 3.457, 7.604], [7.624, 4.631, 7.648], [4.256, 3.054, 6.449], [7.015, 5.874, 6.824], [8.949, 10.359, 5.908], [1.369, 10.248, 15.077], [7.37, 8.236, 5.782], [9.427, 1.059, 12.228], [3.783, 0.12, 7.478], [2.743, 4.327, 10.17], [3.461, 9.398, 6.446], [7.174, 7.338, 11.819], [7.291, 8.768, 8.989], [8.755, 1.414, 7.974], [2.967, 3.91, 15.455], [1.423, 7.244, 17.474], [7.862, 3.903, 10.506], [0.501, 1.557, 12.404], [5.293, 4.996, 11.918], [2.096, 7.242, 5.577], [6.136, 8.044, 8.098], [7.091, 1.838, 5.844], [0.038, 4.577, 16.432], [9.135, 4.276, 7.194], [0.604, 6.722, 6.065], [6.324, 7.329, 6.635], [3.176, 3.6, 8.829], [7.386, 1.023, 15.363], [3.234, 1.32, 12.485], [7.41, 2.438, 9.958], [7.843, 4.937, 9.212], [9.776, 2.42, 5.699], [7.312, 8.142, 10.434], [1.819, 8.305, 9.67], [1.421, 3.504, 6.864], [3.222, 7.095, 7.9], [6.645, 4.122, 11.645], [3.409, 7.758, 6.422], [8.639, 8.682, 8.029], [4.092, 4.947, 14.852], [4.869, 7.239, 5.913], [3.722, 9.435, 11.442], [10.0, 7.893, 5.8], [8.78, 8.806, 6.381], [1.853, 0.455, 10.431], [7.026, 10.352, 9.236], [2.321, 1.871, 17.13], [9.831, 5.893, 15.783], [4.73, 4.444, 13.356], [1.957, 3.216, 11.079], [5.224, 0.85, 7.253], [3.758, 9.966, 8.939], [9.443, 8.88, 18.102], [4.096, 4.792, 10.871], [0.204, 5.249, 5.444], [0.657, 6.54, 7.682], [2.747, 9.607, 10.135], [5.748, 2.313, 6.732], [9.199, 0.766, 10.615], [5.022, 1.812, 15.278], [1.056, 2.366, 20.949], [7.883, 2.413, 24.551], [3.554, 8.657, 19.378], [7.628, 8.319, 17.233], [4.566, 4.383, 20.374], [2.287, 7.538, 20.464], [5.766, 6.512, 11.788], [9.026, 9.924, 20.531], [2.633, 5.918, 24.544], [9.576, 8.13, 20.076], [10.324, 2.416, 24.493], [9.331, 4.022, 11.157], [7.885, 5.912, 24.546], [2.626, 9.417, 24.548], [10.278, 7.669, 22.537], [9.029, 7.665, 24.123], [9.69, 5.619, 14.21], [6.442, 9.413, 23.023], [10.278, 1.908, 15.863], [9.03, 0.662, 24.125], [6.203, 9.505, 20.886], [7.555, 4.16, 22.734], [4.022, 10.499, 16.781], [9.046, 2.774, 20.507], [3.776, 0.664, 24.124], [5.028, 0.663, 22.539], [7.558, 0.661, 22.737], [2.123, 3.93, 17.49], [5.029, 7.662, 22.537], [3.776, 7.666, 24.12], [3.779, 4.165, 24.125], [5.957, 0.772, 19.863], [0.953, 0.279, 18.798], [9.191, 5.522, 20.409], [1.193, 5.918, 23.017], [10.138, 1.032, 20.202], [6.218, 1.708, 18.013], [6.443, 5.912, 23.022], [7.556, 7.664, 22.735], [5.028, 4.164, 22.54], [10.28, 0.664, 22.538], [2.03, 8.697, 17.099], [10.325, 5.917, 24.491], [0.214, 4.182, 20.441], [3.539, 6.451, 14.71], [0.391, 3.495, 18.508], [2.306, 7.668, 22.729], [2.308, 0.668, 22.732], [6.439, 9.771, 18.262], [6.442, 2.41, 23.024], [6.765, 5.109, 17.136], [1.19, 9.418, 23.018], [3.101, 3.809, 19.193], [2.871, 10.345, 18.444], [10.32, 9.418, 24.493], [1.193, 2.416, 23.02], [2.631, 2.417, 24.549], [5.856, 4.508, 18.86], [6.114, 6.953, 17.575], [7.792, 7.594, 19.373], [8.419, 6.372, 16.487], [5.067, 9.413, 24.491], [9.03, 4.162, 24.121], [5.073, 2.413, 24.497], [5.075, 5.917, 24.497], [7.878, 9.414, 24.556], [2.307, 4.166, 22.734], [1.326, 5.803, 20.964], [7.659, 4.234, 20.188], [10.279, 4.162, 22.535], [7.545, 9.778, 14.13], [8.373, 2.134, 12.896], [4.074, 0.849, 19.62], [2.838, 1.366, 15.19], [10.363, 5.658, 12.219], [2.368, 5.955, 17.521], [6.337, 9.251, 15.802], [3.918, 6.249, 20.401], [8.247, 4.188, 18.267], [0.786, 7.34, 18.984], [8.815, 9.161, 15.647], [9.19, 1.422, 18.184], [1.126, 9.105, 20.921], [5.698, 7.674, 19.855], [5.871, 0.499, 16.624], [7.943, 3.628, 15.877], [6.379, 5.692, 20.959], [2.227, 8.178, 14.495], [1.192, 7.216, 12.949], [0.432, 7.084, 16.134], [10.325, 10.355, 16.74], [5.456, 4.704, 15.702], [9.401, 3.006, 17.106], [7.056, 8.183, 13.151], [6.793, 2.726, 14.177], [6.238, 2.641, 20.797]]}, "structure_after_r2SCAN": {"cell_angstrom": [10.5, 10.5, 30.0], "elements": "Si Si O O O O Si Si O Si Si Si O O Si O O O O O Si Si Si O Si Si O O Si Si O Si O O O O O Si Si O O O O O O O O O O O Si O Si O O O Si O O O Si O O O O O O O O Si Si O O O O O Hf Hf Hf O O O Hf O O O O O Hf O Hf O Hf O O O O Hf O O Hf O Hf Hf Hf O O Hf Hf O Hf O O O O O Hf O O O O O Hf Hf Hf O Hf O Hf O O O O O O Hf O O O O O Hf O Hf O O Ce Ce O O O O O O O O Ce Ta O O Ce O O Ce O Ta O Ce O", "tags": "1110111010001000001010101001111100010000111001100100101001011110011001011121111112121222212121211222122211121122221211122121211222111122222211211111111111111111111111111", "positions_angstrom": [[1.822, 1.59, 11.528], [8.1, 1.073, 9.433], [1.8, 5.648, 9.816], [2.651, 1.291, 7.44], [3.625, 9.702, 13.946], [9.128, 10.095, 12.96], [4.212, 10.373, 12.599], [8.625, 1.405, 6.331], [8.429, 6.321, 11.692], [2.862, 2.906, 7.371], [1.826, 6.92, 8.723], [10.411, 3.842, 6.281], [5.757, 0.266, 12.805], [6.499, 3.457, 7.604], [7.624, 4.631, 7.648], [4.256, 3.054, 6.449], [7.015, 5.874, 6.824], [8.949, 10.359, 5.908], [1.261, 9.991, 14.954], [7.37, 8.236, 5.782], [9.388, 0.981, 12.202], [3.783, 0.12, 7.478], [2.69, 4.3, 10.159], [3.461, 9.398, 6.446], [7.12, 7.245, 11.758], [7.291, 8.768, 8.989], [8.755, 1.414, 7.974], [2.801, 3.696, 15.272], [1.282, 6.99, 17.336], [7.838, 3.872, 10.485], [0.469, 1.485, 12.403], [5.248, 4.93, 11.875], [2.096, 7.242, 5.577], [6.136, 8.044, 8.098], [7.091, 1.838, 5.844], [-0.135, 4.364, 16.307], [9.135, 4.276, 7.194], [0.604, 6.722, 6.065], [6.324, 7.329, 6.635], [3.176, 3.6, 8.829], [7.247, 0.842, 15.302], [3.179, 1.262, 12.437], [7.37, 2.418, 9.921], [7.843, 4.937, 9.212], [9.776, 2.42, 5.699], [7.295, 8.137, 10.431], [1.776, 8.307, 9.634], [1.421, 3.504, 6.864], [3.222, 7.095, 7.9], [6.601, 4.07, 11.594], [3.409, 7.758, 6.422], [8.639, 8.682, 8.029], [3.955, 4.739, 14.753], [4.869, 7.239, 5.913], [3.662, 9.379, 11.398], [10.0, 7.893, 5.8], [8.78, 8.806, 6.381], [1.806, 0.441, 10.374], [7.026, 10.352, 9.236], [2.177, 1.667, 17.0], [9.671, 5.692, 15.683], [4.674, 4.303, 13.274], [1.895, 3.181, 11.052], [5.224, 0.85, 7.253], [3.758, 9.966, 8.939], [9.305, 8.609, 17.982], [4.028, 4.767, 10.861], [0.204, 5.249, 5.444], [0.657, 6.54, 7.682], [2.71, 9.597, 10.096], [5.748, 2.313, 6.732], [9.209, 0.752, 10.575], [4.876, 1.615, 15.189], [0.897, 2.059, 20.8], [7.705, 2.103, 24.408], [3.397, 8.355, 19.262], [7.477, 8.079, 17.14], [4.399, 4.07, 20.252], [2.127, 7.228, 20.352], [5.691, 6.454, 11.724], [8.844, 9.619, 20.392], [2.455, 5.608, 24.402], [9.421, 7.836, 19.947], [10.146, 2.106, 24.351], [9.323, 3.898, 11.105], [7.707, 5.602, 24.403], [2.448, 9.107, 24.406], [10.1, 7.358, 22.394], [8.851, 7.355, 23.981], [9.508, 5.45, 14.108], [6.264, 9.103, 22.881], [10.168, 1.682, 15.728], [8.852, 0.352, 23.983], [6.018, 9.184, 20.736], [7.378, 3.85, 22.592], [3.856, 10.273, 16.678], [8.884, 2.448, 20.359], [3.598, 0.354, 23.981], [4.851, 0.353, 22.396], [7.38, 0.35, 22.595], [1.951, 3.706, 17.366], [4.851, 7.352, 22.394], [3.599, 7.356, 23.978], [3.601, 3.855, 23.983], [5.804, 0.476, 19.768], [0.823, 0.004, 18.669], [9.022, 5.191, 20.266], [1.015, 5.608, 22.875], [9.984, 0.72, 20.11], [6.066, 1.444, 17.926], [6.265, 5.602, 22.88], [7.379, 7.354, 22.593], [4.851, 3.853, 22.398], [10.102, 0.354, 22.395], [1.903, 8.444, 16.967], [10.148, 5.607, 24.348], [0.056, 3.876, 20.314], [3.426, 6.247, 14.599], [0.23, 3.236, 18.353], [2.129, 7.358, 22.587], [2.13, 0.357, 22.59], [6.296, 9.525, 18.134], [6.264, 2.1, 22.881], [6.607, 4.877, 17.043], [1.012, 9.107, 22.876], [2.896, 3.575, 19.064], [2.743, 10.048, 18.364], [10.143, 9.107, 24.35], [1.015, 2.106, 22.878], [2.454, 2.107, 24.407], [5.67, 4.247, 18.722], [5.948, 6.717, 17.452], [7.641, 7.301, 19.228], [8.262, 6.151, 16.383], [4.89, 9.103, 24.349], [8.852, 3.851, 23.978], [4.896, 2.103, 24.355], [4.897, 5.607, 24.354], [7.7, 9.103, 24.414], [2.13, 3.856, 22.592], [1.15, 5.507, 20.814], [7.496, 3.914, 20.063], [10.101, 3.852, 22.393], [7.516, 9.642, 14.073], [8.298, 2.012, 12.852], [3.918, 0.572, 19.523], [2.687, 1.192, 15.088], [10.291, 5.57, 12.181], [2.252, 5.721, 17.327], [6.223, 9.048, 15.68], [3.751, 5.939, 20.282], [8.076, 3.906, 18.132], [0.645, 7.044, 18.833], [8.711, 8.949, 15.544], [9.065, 1.156, 18.028], [0.948, 8.807, 20.765], [5.53, 7.338, 19.753], [5.713, 0.26, 16.529], [7.786, 3.417, 15.738], [6.209, 5.373, 20.819], [2.185, 8.044, 14.473], [1.099, 7.089, 12.921], [0.283, 6.874, 16.003], [10.208, 10.12, 16.662], [5.287, 4.458, 15.63], [9.257, 2.756, 16.97], [7.027, 8.038, 13.118], [6.625, 2.546, 14.1], [6.056, 2.347, 20.662]]}, "run_times": ["melt and quench of 2 cells with the learned potential PET-MAD, 64 runs (169 atoms): 2,068 to 5,326 s each on 4 vCPUs (AMD EPYC, Intel Xeon).", "r²SCAN relaxation, 127 runs (169 atoms): 461 to 5,617 s each on 16 vCPUs (AMD EPYC, Intel Xeon).", "HSE06 single point, 4 runs (169 atoms): 771 to 1,297 s each on 16 vCPUs (AMD EPYC, Intel Xeon)."]}